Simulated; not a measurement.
{"formula": "Y3Pt2Ga9", "space_group": "Immm", "property": "Bader charges", "method": {"name": "r²SCAN, with Bader's analysis of the density", "program": "our DFT code", "known_error": "In our tests on over 100 crystals, our DFT code's and VASP's mean charges of an element differed by 0.01 e in the median, and by about 0.3 e at most, in perchlorates, where our DFT code's match a calculation with all the electrons."}, "notes": ["Sites are numbered by element in the order of the structure's list, and are given only where an element's atoms differ by 0.05 e or more.", "A Bader charge is not an oxidation state: in a salt it's usually smaller, and in an alloy it also counts how the atoms share the space.", "Our own script averages the atoms' charges, and gives any maximum of the density on a bond between two like atoms of a non-metal or metalloid to those atoms.", "Electrons between the atoms, as in an electride, count as an atom's unless the density has a maximum there.", "The values leave out spin–orbit coupling."], "structure": {"cell": {"a": 4.184, "b": 9.99, "c": 12.248}, "sites": [["Y", "2a", 0, 0, 0], ["Y", "4i", 0, 0, 0.3233], ["Pt", "4h", 0, 0.2287, 0.5], ["Ga", "2d", 0.5, 0, 0.5], ["Ga", "8l", 0, 0.2794, 0.1292], ["Ga", "8l", 0, 0.3748, 0.3312]], "relaxed_in": "r²SCAN", "starting_structure": "a calculated one from the Materials Project"}, "values": {"mean_charges_e": {"Y": 1.65, "Pt": -1.47, "Ga": -0.22}, "charges_of_unlike_sites_e": {"Ga1": -0.32, "Ga2": -0.03, "Ga3": -0.39}, "mean_basin_volumes_Å3": {"Y": 15.8, "Pt": 23.6, "Ga": 17.9}}, "ground_state": {"method": "r²SCAN", "program": "our DFT code", "energy_above_hull_meV_per_atom": 11, "magnetic_order": "none"}, "run_times": {"this_property": ["Our DFT code, r²SCAN single point with Bader charges (14 atoms, 375 k-points): 13 s on 16 vCPUs (AMD EPYC)."]}}